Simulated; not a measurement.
{"formula": "C18H16N2O2S2", "space_group": "P-1", "property": "spin–orbit splittings at the band edges", "method": {"name": "r²SCAN with spin–orbit coupling", "program": "dft", "known_error": "In our tests on 11 semiconductors with no atom heavier than tellurium, r²SCAN's split-off energies were typically 5% under the measured ones (in Carrier and Wei, arXiv:cond-mat/0403409), while its gaps are usually too narrow, and its spin splittings have had only one test against measurement (Sakano et al., arXiv:1205.3005)."}, "notes": ["The bands, and so the gap, were made self-consistent with spin–orbit coupling, with no atom moved.", "The crystal has an inversion, which with time reversal keeps every level twofold, so no band's spins are split.", "Coordinates of k are in the reciprocal axes of the conventional cell.", "The remaining notes are on the crystal's structure and ground state.", "In a crystal of molecules, the gap in r²SCAN+rVV10 was typically 35 to 45% narrower than by G₀W₀ in our tests."], "values": {"r²SCAN_gap_without_the_coupling_eV": 2.99, "r²SCAN_gap_with_the_coupling_eV": 2.99, "valence_top_at": "zone-boundary point k = (0.5, 0.5, 0)", "conduction_bottom_at": "Γ", "valence_spin_splitting_meV": 0, "valence_spin_splitting_coefficient_α_eV_Å": 0, "conduction_spin_splitting_meV": 0, "conduction_spin_splitting_coefficient_α_eV_Å": 0}, "structure": {"cell": {"a": 7.677, "b": 7.661, "c": 15.21, "alpha": 82.64, "beta": 84.07, "gamma": 60.71}, "sites": [["C", "2i", 0.0131, 0.2412, 0.486], ["C", "2i", 0.0274, 0.7948, 0.671], ["C", "2i", 0.0661, 0.2797, 0.6229], ["C", "2i", 0.1051, 0.7596, 0.5827], ["C", "2i", 0.1501, 0.7901, 0.7338], ["C", "2i", 0.241, 0.3611, 0.9029], ["C", "2i", 0.2347, 0.2343, 0.8338], ["C", "2i", 0.2526, 0.9538, 0.1307], ["C", "2i", 0.2491, 0.0851, 0.9717], ["C", "2i", 0.2562, 0.8031, 0.1937], ["C", "2i", 0.2544, 0.9312, 0.0397], ["C", "2i", 0.2525, 0.2287, 0.5603], ["C", "2i", 0.2631, 0.6328, 0.1675], ["C", "2i", 0.2623, 0.7579, 0.0151], ["C", "2i", 0.267, 0.6083, 0.0781], ["C", "2i", 0.3022, 0.72, 0.561], ["C", "2i", 0.3446, 0.7513, 0.7107], ["C", "2i", 0.4227, 0.7147, 0.6243], ["H", "2i", 0.0028, 0.4263, 0.6487], ["H", "2i", 0.0894, 0.1636, 0.6771], ["H", "2i", 0.1046, 0.5061, 0.9053], ["H", "2i", 0.093, 0.8195, 0.8013], ["H", "2i", 0.0989, 0.3116, 0.797], ["H", "2i", 0.2543, 0.8188, 0.2637], ["H", "2i", 0.2649, 0.5185, 0.2181], ["H", "2i", 0.2659, 0.7425, 0.945], ["H", "2i", 0.2737, 0.4745, 0.0581], ["H", "2i", 0.2928, 0.3487, 0.5513], ["H", "2i", 0.3579, 0.6947, 0.4929], ["H", "2i", 0.3684, 0.3891, 0.8911], ["H", "2i", 0.3662, 0.1769, 0.7882], ["H", "2i", 0.3841, 0.0902, 0.5831], ["H", "2i", 0.4329, 0.7541, 0.7613], ["H", "2i", 0.4261, 0.3133, 0.3938], ["O", "2i", 0.0807, 0.7119, 0.433], ["O", "2i", 0.2326, 0.0628, 0.8865], ["N", "2i", 0.1945, 0.2053, 0.4757], ["N", "2i", 0.2572, 0.2405, 0.9873], ["S", "2i", 0.2251, 0.1479, 0.3003], ["S", "2i", 0.2395, 0.1759, 0.163]], "relaxed_in": "r²SCAN+rVV10", "starting_structure": "a measured one from the Crystallography Open Database"}, "ground_state": {"method": "r²SCAN+rVV10", "program": "dft", "energy_above_hull_meV_per_atom": 226, "magnetic_order": "none"}, "notes_on_the_results": {"notes": ["Without the coupling, neither edge is a threefold level that lies clear of the other bands, so no split-off energy is given.", "The remaining notes are on the crystal's structure and ground state.", "Its volume ends 7% smaller than in the measured structure from which it began. The calculation leaves out thermal and zero-point expansion."]}, "run_times": {"this_property": ["r²SCAN single point, 2 runs (80 atoms): 13 s (18 k-points) and 33 s (60 k-points) on 16 vCPUs (Intel Xeon).", "r²SCAN single point with band energies, 2 runs (80 atoms, 18 k-points): 37 s (bands at 30 k-points) and 62 s (bands at 67 k-points) on 16 vCPUs (Intel Xeon).", "r²SCAN+SOC single point with band energies (80 atoms, 18 k-points, with a search for the band edges over many further k-points): 53 s on 16 vCPUs (Intel Xeon).", "Together these used 53 vCPU-minutes."]}}